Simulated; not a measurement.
{"formula": "Ag2Se", "space_group": "Pnma", "property": "relaxed structure and formation energy", "method": {"name": "r²SCAN", "program": "dft", "known_error": "On compounds other than oxides and halides in our tests, it missed measured formation enthalpies by 0.06 eV per atom and volumes by 1.6% on average. Its competing phases and elements may have used any of our builds. Put on one zero, their energies agreed within 0.13 meV per atom in nine of ten, but about one magnetic run in fifty ended in another state."}, "notes": ["A learned potential took the relaxation's first steps, and DFT finished it. No distortion of lower symmetry was looked for, except any that an order of spins or orbitals brings, so the crystal may be unstable against one.", "The hull is built from a list of measured and predicted phases of these elements, in the same method. Most of those were relaxed by a learned potential and then loosely by DFT, which in a few left the potential's cell as it was.", "In our tests the cohesive energies of 22 transition metals missed by 0.4 eV per atom on average, and a compound carries its elements' errors in proportion.", "A label such as Ag1 counts that element's sites, in the structure's order.", "The formation energy is relative to fcc Ag and trigonal Se.", "r²SCAN puts Cu's and Ag's filled d levels too high, so such a compound's gap is typically 0.6 to 1.1 eV too narrow, and can close."], "caution": "Some of these results are doubtful; see the notes after them.", "values": {"formation_energy_eV_per_atom": -0.123, "energy_above_hull_meV_per_atom": 9, "cohesive_energy_eV_per_atom": 2.88, "band_gap_eV": 0.08, "gap_is_direct": false, "least_direct_gap_eV": 0.13, "density_g_per_cm3": 8.0, "volume_Å3_per_atom": 20.4, "magnetic_order": "none", "dimensions_of_bonding": 3, "is_polar": false, "nearest_neighbours_Å": {"Ag–Se": 2.66}, "neighbours": {"Ag1": "4 Se (1 at 2.66, 1 at 2.74 and 2 at 2.90 Å) and 4 Ag (1 at 2.91, 2 at 2.93 and 1 at 2.94 Å)", "Ag2": "4 Se (1 at 2.82, 2 at 2.83 and 1 at 2.89 Å) and 6 Ag at 2.91 to 3.07 Å", "Se": "8 Ag at 2.66 to 2.90 Å"}, "lowest_mixture_of_other_formulas": [{"formula": "Ag5Se3", "space_group": "P-1", "share_of_atoms": 0.889, "formation_energy_eV_per_atom": -0.081, "structure_is_from": "Alexandria"}, {"formula": "Ag", "share_of_atoms": 0.111}], "energy_above_that_mixture_meV_per_atom": -51}, "measured": ["Measured on Ag2Se (P212121): band gap 0.2 eV (polycrystal).", "Measured on Ag2Se (β, orthorhombic, P212121): band gap 0.15 eV (bulk).", "Measured on Ag2Se (P212121): band gap 0.15 eV.", "Measured on Ag2Se (P212121): band gap 0.07 eV (approximate).", "Measured on Ag2Se (P212121): cohesive energy 2.91 eV per atom (heats of formation).", "Measured on Ag2Se (naumannite, P212121): density 8.24 g/cm³ (calculated from X-ray cell).", "Measured on Ag2Se (P212121): density 8.19 g/cm³.", "Measured on Ag2Se (α, orthorhombic, P212121): density 8.24 g/cm³ (X-ray).", "Measured on Ag2Se (P212121): formation enthalpy -38 kJ/mol (298 K).", "Measured on Ag2Se (P212121): formation enthalpy -9 kcal/mol (298 K).", "Measured on Ag2Se (P212121): formation enthalpy -0.15 eV/atom (298 K, thermochemical tables).", "Measured on Ag2Se (P212121): volume 19.80 Å³/atom (diffraction).", "Measured on Ag2Se (P212121): volume 19.86 Å³/atom (290 K, diffraction)."], "structure": {"cell": {"a": 7.163, "b": 4.887, "c": 6.993}, "sites": [["Ag", "4c", 0.0763, 0.25, 0.2012], ["Ag", "4c", 0.3899, 0.25, 0.9292], ["Se", "4c", 0.2823, 0.25, 0.5307]], "relaxed_in": "r²SCAN", "before_relaxation": {"source": "a calculated one from the Open Quantum Materials Database", "space_group": "Pnma", "cell": {"a": 7.422, "b": 4.706, "c": 7.14}, "sites": [["Ag", "4c", 0.0794, 0.25, 0.2], ["Ag", "4c", 0.3911, 0.25, 0.9366], ["Se", "4c", 0.2881, 0.25, 0.5162]]}}, "notes_on_the_results": {"notes": ["With a gap as narrow as this crystal's, r²SCAN can put the wrong valley lowest, as it does in Ge.", "Through its 4 Se, each Ag shares edges with 5 Ag, and corners with 18 Ag (Ag–Se–Ag 63 to 169°).", "The crystal lies 9 meV per atom above another structure of this formula, a measured one (COD 2230972) in space group P2_12_12_1. That structure has a formation energy of −0.132 eV per atom and 20.1 Å³ per atom, and is listed with 12 atoms in its primitive cell. On its own mesh of k-points, that structure's gap is 0.1 eV in r²SCAN (a full calculation, which looks between those k-points, may find it up to 1 eV narrower, or closed).", "No moments survive from a start with parallel spins.", "The band gap is indirect, from the zone-boundary point k = (0, 0.5, 0.5) to a point near k = (0, 0.05, 0.11). The least direct gap lies at a point near k = (0.01, 0.06, 0.12). Here k is in the reciprocal axes of the conventional cell."]}, "run_times": {"relaxation_and_ground_state": ["r²SCAN single point, 5 runs (12 atoms): from 8 s (48 k-points, light settings) to 24 s (192 k-points) on 4 vCPUs (AMD EPYC), summing to 82 s.", "r²SCAN relaxation (12 atoms, 72 k-points, 5 steps): 23 s on 4 vCPUs (AMD EPYC).", "r²SCAN single point with band energies (12 atoms, 90 k-points, bands at 117 k-points): 11 s on 16 vCPUs (AMD EPYC).", "r²SCAN single point with band energies, 4 runs (12 atoms, 90 k-points): from 17 s (bands at 34 k-points) to 21 s (bands at 61 k-points) on 4 vCPUs (AMD EPYC), summing to 74 s.", "Together these used 15 vCPU-minutes."]}}